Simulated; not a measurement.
{"formula": "Mg5HfIn6", "space_group": "Immm", "property": "optical response and colour of a metal", "method": {"name": "r²SCAN", "program": "dft", "known_error": "In our tests on 21 metals, its reflectance near 633 nm missed the measured one by 4 percentage points in the median, but by 19 to 28 in copper, TiN and AuAl₂, and in an earlier test by 38 in VN."}, "notes": ["The spectrum is that of independent particles, without local fields or spin–orbit coupling. The free electrons' damping isn't calculated, but taken as 0.1 eV. The transitions between bands are smeared by 0.1 eV, and their lifetimes, which would smooth peaks and dips, are left out.", "A reflectance is a flat surface's at normal incidence, and the colour is that of its mirror reflection in daylight. They and ε are means over polarisations. The film is free-standing and has that mean ε, and the sunlight is AM1.5G. The sphere is far smaller than the wavelength, and a value for a range is a mean over photon energy. The dip is the lowest clear local minimum from 390 to 750 nm, and its place is only rough.", "The lowest plasmon is taken as the first energy at which ε₁ rises through zero with an ε₂ under 2, or under 5 if that zero is sharp. The strongest peak of energy loss can lie far higher. Over 8 eV ε₁ often grazes zero, so the plasmon can be many eV wide, and another zero could have counted. Its energy hasn't been tested against measurement."], "values": {"unscreened_plasma_energy_of_free_electrons_eV": 5.37, "least_unscreened_plasma_energy_over_polarisations_eV": 4.89, "polarisation_of_plasmon_and_onset": "along a", "lowest_plasmon_eV": 12.01, "interband_onset_eV": null, "reflectance_percent": {"450 nm": 69, "550 nm": 69, "633 nm": 70, "650 nm": 70}, "permittivity_at_633_nm": {"ε1": -15, "ε2": 28}, "dip_in_reflectance": {"wavelength_nm": 570, "reflectance_percent": 68}, "interband_ε2": {"0.5 eV": 95, "0.75 eV": 72, "1 eV": 59, "1.25 eV": 44, "1.5 eV": 37, "2 eV": 27, "3 eV": 16, "5 eV": 3.1}, "plasmonic_quality_−ε1/ε2_at_633_nm": 0.56, "colour_CIELAB": {"L*": 87, "a*": 0, "b*": 0, "C*": 0}, "sunlight_absorbed_by_an_opaque_piece_percent": 27, "daylight_through_a_10_nm_film_percent": 15, "width_of_hyperbolic_range_eV": 0.0, "absorption_of_a_small_sphere_in_water_um2_per_um3": {"400 to 700 nm": 9.8, "700 to 1350 nm": 3.0}, "mean_interband_ε2_from_800_to_2500_nm": 59}, "structure": {"cell": {"a": 4.471, "b": 8.799, "c": 13.495}, "sites": [["Mg", "2a", 0, 0, 0], ["Mg", "4i", 0, 0, 0.3309], ["Mg", "4j", 0.5, 0, 0.1634], ["Hf", "2d", 0.5, 0, 0.5], ["In", "4h", 0, 0.2435, 0.5], ["In", "8l", 0, 0.2549, 0.1664]], "relaxed_in": "r²SCAN", "starting_structure": "a calculated one from the Alexandria database"}, "ground_state": {"method": "r²SCAN", "program": "dft", "energy_above_hull_meV_per_atom": 27, "magnetic_order": "none"}, "notes_on_the_results": {"notes": ["The free electrons' plasma energy is 5.37 eV (5.7 along a, 4.9 along b and 5.5 along c). The plasmon is given for light polarised along a, where the crystal conducts best. With the transitions between bands, the lowest plasmon lies at 12.01 eV, where that polarisation's ε₁ rises through zero and ε₂, with the free electrons' part, is 0.14.", "For light polarised along a, the ε₂ of the transitions between bands is already over 1 at 0.3 eV, the lowest energy that is looked at, so no onset is given. A clear window, in which it stays under 1 just above the plasmon, is looked for only where the plasmon lies under 5 eV.", "At 633 nm, depending on the polarisation, it reflects 72% along a, 64% along b and 73% along c, a contrast of 9 points.", "The absorption of a small sphere of it in water has no strong, clear peak between 0.5 and 5 eV, but rises to 81 μm² per μm³ by 5 eV. The sphere's plasmon needs ε₁ near −3.5 and a small ε₂."]}, "run_times": {"this_property": ["r²SCAN single point with independent-particle optics (12 atoms, 288 k-points, 144-point k-mesh for the optics, 160 bands, k·p interpolation between the k-points): 2.6 min on 4 vCPUs (AMD EPYC)."]}}